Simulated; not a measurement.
{"subject": "4H-SiC with O on 6.25% of the C sites (3.0×10²¹ cm⁻³)", "series": ["Dopants on 6.25% of the C sites of 4H-SiC (3.0×10²¹ cm⁻³)", "O on C in 4H-SiC"], "host": {"name": "4H-SiC", "space_group": "P6_3mc", "conventional_vectors_ang": {"a": [1.539, -2.665, 0.0], "b": [-3.078, 0.0, 0.0], "c": [0.0, 0.0, -10.077]}, "about": "Its lattice was relaxed beforehand in our DFT code, with r²SCAN.", "conduction_edge_at": "M", "valence_edge_at": "Γ"}, "cell": {"about": "One neutral dopant in a periodic cell with the undoped lattice, so the dopants form an ordered array, all of them substitutional, with no pairs, clusters or compensating defects. It doesn't show whether so much can be dissolved, or how much of it would be active in a real sample. In particular, one neutral dopant can't form a negative DX centre by taking another's electron.", "formula": "Si16C15O", "nearest_dopants_apart_ang": 6.2, "vectors_ang": [[6.156, 0.0, 0.0], [-3.078, 5.331, 0.0], [0.0, 0.0, 10.077]]}, "structure": {"method": "r²SCAN in VASP 6.6.1 (our patched build), on a k-mesh of 4×4×4, shifted off Γ, with our own optimiser. PBEsol first relaxed 12 starts with no symmetry in a cell of 72 atoms: the dopant on each of the 2 distinct sites, and on the best one or two, with its neighbours moved out or in, with a bond broken in either of two ways, and shaken. r²SCAN then relaxed the lowest few there, each with the symmetry that it nearly had, and the best once more with no symmetry and a bond stretched. The lowest, and up to three others that might be lower at this concentration, were then relaxed in this cell. A form with less symmetry is taken only if it's lower by about 0.03 eV. In r²SCAN, a dopant whose valence differs from the replaced atom's began with a moment, and unless one is given lost it, or was lower without it. A hybrid's own relaxation, which wasn't run, might trap a carrier that this leaves free. This form came from a start that we added for this case, in this cell. ", "known_error": "The search can miss a lower form for a dopant with two or more spare electrons. ", "site": "C 2b, beside 4 Si (hexagonal)", "point_group": "m", "keeps_the_site's_symmetry": false, "dopant's_move_ang": 0.3, "bonds_ang": ["Si 1.711", "Si 1.775", "Si 2.577", "Si 2.577"], "the_replaced_atom's_bonds_ang": ["Si 1.883", "Si 1.883", "Si 1.883", "Si 1.895"], "atoms_near_the_dopant_ang": ["O 0.000 0.000 0.000", "Si -0.155 -0.090 -1.702", "Si 1.378 0.796 0.786", "Si -2.166 0.985 0.990", "Si -0.230 -2.369 0.990", "C 1.359 0.784 -2.349", "C 2.845 -0.173 0.137", "C 1.273 2.550 0.137", "C -1.712 0.770 -2.316", "C -0.189 -1.867 -2.316", "C 1.281 0.740 2.679"], "other_forms": [{"energy_over_it_eV": 0.21, "site": "C 2a, beside 4 Si (quasi-cubic)", "point_group": "m", "keeps_the_site's_symmetry": false, "dopant's_move_ang": 0.21, "bonds_ang": ["Si 1.717", "Si 2.126", "Si 2.126", "Si 2.605"]}, {"energy_over_it_eV": 0.24, "site": "C 2a, beside 4 Si (quasi-cubic)", "point_group": "3m", "keeps_the_site's_symmetry": true, "dopant's_move_ang": 0.14, "bonds_ang": ["Si 1.703", "Si 2.293", "Si 2.293", "Si 2.293"]}, {"energy_over_it_eV": 0.94, "site": "C 2a, beside 4 Si (quasi-cubic)", "point_group": "m", "keeps_the_site's_symmetry": false, "dopant's_move_ang": 0.7, "bonds_ang": ["Si 1.704", "Si 1.704", "Si 2.176", "Si 2.500"]}], "notes": ["The dopant's neighbours lie only 2.28 Å from the next dopant's, so this structure and its levels may be peculiar to this array.", "Another site or form lies close, and the other methods might prefer it."]}, "lattice_strain": {"method": "r²SCAN in VASP 6.6.1 (our patched build): the doped cell's stress, less the undoped cell's and corrected for the plane waves' cutoff and the forces left on its atoms, over the host's stiffness. This is the strain that would free the cell, to first order, averaged over the dopant's orientations. It includes the free carriers' own effect. The bands below are at the undoped lattice, and the gap's further change is the undoped host's under this strain, in r²SCAN.", "known_error": "Against measured lattices, for 17 dopants in Si, Ge, diamond, GaAs, GaSb and two oxides, the median error in the strain over the dopants' density was 0.25 Å³, or 9%, with every sign right, which passed our check. In those oxides, Nb's in SrTiO₃ was 1% too large, and Sn's in In₂O₃ 37% too small. It has no layered host.", "mean_linear_strain_percent": 0.384, "by_axis_percent": {"across c": 0.458, "along c": 0.235}, "linear_strain_over_the_dopants'_density_ang3": 1.27, "gap's_further_change_eV": 0.008}, "bands": {"method": "Each method is a self-consistent run in VASP 6.6.1 (our patched build) on the structure above, with a Gaussian smearing of 0.08 eV and no spin–orbit coupling. Our own script unfolds its orbitals by projecting them on the host's Bloch states. A doped cell's band edge is where most of the weight of the host's edge state has gone, so the dopant's own states may lie in the gap beyond it. Where the dopant splits degenerate states, an edge or valley is the mean of those that fold onto one k-point of the cell. Changes are from the same cell with no dopant, and an edge's own shift is against the mean potential at the cores of the host's atoms beyond the dopant's neighbours. A share on an atom is that of the weight within all the atoms' spheres. Carriers count as free where over half of their orbital (or 35%, if that gives a whole number of them) lies on the host's few states nearest the edge, or nearly all on its nearest dozen, and the edge itself holds some. Two filled orbitals that share one such state evenly count as one. The plane waves reach 430 eV, with the PAW files C_GW, O_GW and Si_GW. Levels are from the doped cell's valence edge, and their ranges are over the k-points that were run. The dopant's own are the states with over a quarter of their weight on it, within the energies that were looked at. For these levels, an edge that isn't well defined is taken as the undoped cell's, aligned by the potential at the cores, or, in a cell with no free carriers or partly filled band, as its lowest empty level, if that is higher.", "known_error": "Which of a dopant's carriers are bound, and its own levels, weren't checked against measurements, and one dopant in a cell can't be a mixture of charge states. Mo on 6.25% of In₂O₃'s In sites has no free electrons here in HSE06, though measured Mo-doped films have 2 to 5×10²⁰ cm⁻³. In our tests on F in ZnO and Al in Si, a cutoff of 620 eV with finer grids moved the meta-GGAs' change of gap, Fermi level and mass by at most 1%. For Al in 54 atoms of Si, a finer k-mesh moved HSE06's by 3%, 1% and under 1%. The array's shape matters. For 147 dopants in two shapes of cell, scaled to one concentration, r²SCAN's change of gap differed by a median of 0.012 eV (28% of it), and for one in ten by over 0.04 eV, or more than its own size.", "HSE06, a screened hybrid": {"k_mesh": "3×3×3, through Γ", "spin": "It was run without spin.", "outcome": "It gives no free carriers.", "undoped_gap_eV": 3.137, "conduction_edge": {"note": "It isn't well defined, since the dopant spreads its weight over levels that lie well apart.", "split_between": [{"shift_eV": -2.98, "weight_percent": 9}, {"shift_eV": -0.217, "weight_percent": 19}, {"shift_eV": 0.112, "weight_percent": 43}, {"shift_eV": 0.473, "weight_percent": 10}, {"shift_eV": 0.568, "weight_percent": 10}]}, "valence_edge": {"shift_eV": -0.197, "weight_kept_percent": 82, "on_the_dopant_percent": 0.9}, "gap_between_the_cell's_filled_and_empty_bands_at_the_k_points_run_eV": 1.161, "impurity_bands_in_the_gap": [{"range_at_its_few_k_points_eV": [0.35, 1.96], "on_the_dopant_percent": 5, "on_its_neighbours_percent": 45, "can_hold_electrons": 2}], "energies_looked_at_eV": [-0.9, 6.8], "notes": ["Its k-mesh is too coarse to give a wide band's mean level or filling, and may part one such band into several entries."]}, "r²SCAN, a meta-GGA": {"k_mesh": "6×6×6, shifted off Γ", "spin": "It was run without spin.", "outcome": "It gives no free carriers.", "undoped_gap_eV": 2.605, "conduction_edge": {"note": "It isn't well defined, since the dopant spreads its weight over levels that lie well apart.", "split_between": [{"shift_eV": -2.505, "weight_percent": 9}, {"shift_eV": -0.214, "weight_percent": 19}, {"shift_eV": 0.104, "weight_percent": 44}, {"shift_eV": 0.468, "weight_percent": 9}, {"shift_eV": 0.562, "weight_percent": 10}]}, "valence_edge": {"shift_eV": -0.185, "weight_kept_percent": 82, "on_the_dopant_percent": 1.0}, "gap_between_the_cell's_filled_and_empty_bands_at_the_k_points_run_eV": 0.762, "impurity_bands_in_the_gap": [{"mean_eV": 1.31, "range_eV": [0.28, 1.81], "filled_percent": 100, "on_the_dopant_percent": 6, "on_its_neighbours_percent": 44, "can_hold_electrons": 2}], "energies_looked_at_eV": [-1.2, 6.2]}, "TASK, a meta-GGA made for band gaps": {"k_mesh": "6×6×6, shifted off Γ", "spin": "It was run without spin.", "outcome": "It gives no free carriers.", "undoped_gap_eV": 2.955, "conduction_edge": {"note": "It isn't well defined, since the dopant spreads its weight over levels that lie well apart.", "split_between": [{"shift_eV": -2.801, "weight_percent": 9}, {"shift_eV": -0.164, "weight_percent": 19}, {"shift_eV": 0.134, "weight_percent": 47}, {"shift_eV": 0.562, "weight_percent": 8}, {"shift_eV": 0.671, "weight_percent": 9}]}, "valence_edge": {"shift_eV": -0.192, "weight_kept_percent": 82, "on_the_dopant_percent": 0.9}, "gap_between_the_cell's_filled_and_empty_bands_at_the_k_points_run_eV": 1.037, "impurity_bands_in_the_gap": [{"mean_eV": 1.42, "range_eV": [0.35, 1.94], "filled_percent": 100, "on_the_dopant_percent": 5, "on_its_neighbours_percent": 43, "can_hold_electrons": 2}], "energies_looked_at_eV": [-0.9, 6.6]}, "LAK, a meta-GGA made for gaps and bonding": {"k_mesh": "6×6×6, shifted off Γ", "spin": "It was run without spin.", "outcome": "It gives no free carriers.", "undoped_gap_eV": 3.008, "conduction_edge": {"note": "It isn't well defined, since the dopant spreads its weight over levels that lie well apart.", "split_between": [{"shift_eV": -2.829, "weight_percent": 9}, {"shift_eV": -0.22, "weight_percent": 19}, {"shift_eV": 0.091, "weight_percent": 43}, {"shift_eV": 0.485, "weight_percent": 10}, {"shift_eV": 0.581, "weight_percent": 10}]}, "valence_edge": {"shift_eV": -0.186, "weight_kept_percent": 82, "on_the_dopant_percent": 1.0}, "gap_between_the_cell's_filled_and_empty_bands_at_the_k_points_run_eV": 1.101, "impurity_bands_in_the_gap": [{"mean_eV": 1.38, "range_eV": [0.36, 1.87], "filled_percent": 100, "on_the_dopant_percent": 5, "on_its_neighbours_percent": 44, "can_hold_electrons": 2}], "energies_looked_at_eV": [-1.2, 6.6]}, "agreement": "The methods agree on the number of free carriers."}, "run_times": ["PBEsol relaxation of a doped cell in VASP, 12 runs (72 atoms): 262 to 690 s each on 8 vCPUs (AMD EPYC, Intel Xeon).", "r²SCAN relaxation of a doped cell in VASP, 6 runs (72 atoms): 406 to 1,428 s each on 32 vCPUs (AMD EPYC).", "r²SCAN relaxation of a doped cell in VASP, 4 runs (32 to 72 atoms): 630 to 1,172 s each on 16 vCPUs (AMD EPYC, Intel Xeon).", "r²SCAN relaxation of a doped cell in VASP (32 atoms): 734 s on 8 vCPUs (AMD EPYC).", "r²SCAN bands of the doped cell in VASP (32 atoms): 484 s on 16 vCPUs (AMD EPYC).", "r²SCAN stress of the doped cell in VASP (32 atoms): 707 s on 16 vCPUs (AMD EPYC).", "r²SCAN stress of the undoped cell in VASP (32 atoms): 356 s on 8 vCPUs (AMD EPYC).", "r²SCAN bands of the undoped cell in VASP (32 atoms): 197 s on 16 vCPUs (AMD EPYC).", "r²SCAN bands of the undoped cell with carriers in a uniform background in VASP (32 atoms): 223 s on 16 vCPUs (Intel Xeon).", "TASK bands of the doped cell in VASP (32 atoms): 442 s on 16 vCPUs (AMD EPYC).", "TASK bands of the undoped cell in VASP (32 atoms): 255 s on 16 vCPUs (AMD EPYC).", "TASK bands of the undoped cell with carriers in a uniform background in VASP (32 atoms): 181 s on 16 vCPUs (AMD EPYC).", "LAK bands of the doped cell in VASP (32 atoms): 512 s on 16 vCPUs (AMD EPYC).", "LAK bands of the undoped cell in VASP (32 atoms): 239 s on 16 vCPUs (AMD EPYC).", "HSE06 bands of the doped cell in VASP (32 atoms): 969 s on 32 vCPUs (AMD EPYC).", "HSE06 bands of the undoped cell in VASP (32 atoms): 887 s on 32 vCPUs (AMD EPYC)."]}